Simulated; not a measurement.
{"formula": "Cd2PtO4", "space_group": "Pbam", "property": "effective masses", "method": {"name": "r²SCAN without spin–orbit coupling or phonons, as the bare bands' conductivity masses, averaged over each edge's carriers at 300 K", "program": "The DFT code and BoltzTraP2 26.3.1"}, "notes": ["A carrier's mass is the harmonic mean over directions.", "The distance to the next band is the least at one k-point, among the states within 0.1 eV of the edge.", "Coordinates of k are in the reciprocal axes of the conventional cell.", "The remaining notes are on the crystal's structure and ground state.", "The gap of an oxide of Zn, Cd, In or tetravalent Sn in r²SCAN is often half the real one."], "caution": "Some of these results are doubtful; see the notes after them.", "structure": {"cell": {"a": 5.561, "b": 9.782, "c": 3.152}, "sites": [["Cd", "4g", 0.0583, 0.3216, 0], ["Pt", "2b", 0, 0, 0.5], ["O", "4g", 0.2233, 0.0374, 0], ["O", "4h", 0.1389, 0.8094, 0.5]], "relaxed_in": "r²SCAN", "starting_structure": "a calculated one from the Open Quantum Materials Database"}, "values": {"electron_mass_mₑ": 0.29, "electron_masses_by_direction_mₑ": {"along b": 0.28, "along c": 0.28, "along a": 0.31}, "electron_density_of_states_mass_mₑ": 0.28, "effective_density_of_conduction_states_at_300_K_per_cm3": 3.7e+18, "conduction_bottom_at": "Γ", "distance_to_the_next_conduction_band_eV": 0.48, "hole_mass_mₑ": 1.3, "hole_masses_by_direction_mₑ": {"along a": 1.1, "along b": 1.2, "along c": 1.6}, "hole_density_of_states_mass_mₑ": 1.3, "effective_density_of_valence_states_at_300_K_per_cm3": 3.9e+19, "valence_top_at": "zone-boundary point k = (0, 0, 0.5)", "distance_to_the_next_valence_band_eV": 0.25}, "ground_state": {"method": "r²SCAN", "program": "dft", "energy_above_hull_meV_per_atom": 0, "magnetic_order": "none"}, "notes_on_the_results": {"notes": ["The gap of these bands, 1.01 eV, is well under HSE06's with spin–orbit coupling, 2.04, so a light band's mass is probably too light."], "on_the_method": {"known_error": "These bands' gap is far from HSE06's, which our tests don't cover, and a light band's mass can then be off by a factor of two or more."}}, "run_times": {"this_property": ["r²SCAN single point with band energies (14 atoms, 60 k-points, bands at 66 k-points): 15 s on 4 vCPUs (Intel Xeon).", "r²SCAN single point with band energies, 5 runs (14 atoms, 60 k-points): from 10 s (bands at 110 k-points) to 31 s (bands at 198 k-points) on 16 vCPUs (Intel Xeon), summing to 94 s.", "BoltzTraP2, band interpolation and Boltzmann transport (14 atoms, 3 bands, 595 irreducible k-points): 24 s on 4 vCPUs (AMD EPYC).", "Together these used 28 vCPU-minutes."]}}